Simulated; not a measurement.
{"formula": "Zr2NiIr3Si4", "space_group": "P-4m2", "property": "Bader charges", "method": {"name": "r²SCAN, with Bader's analysis of the density", "program": "our DFT code", "known_error": "In our tests on over 100 crystals, our DFT code's and VASP's mean charges of an element differed by 0.01 e in the median, and by about 0.3 e at most, in perchlorates, where our DFT code's match a calculation with all the electrons."}, "notes": ["Sites are numbered by element in the order of the structure's list, and are given only where an element's atoms differ by 0.05 e or more.", "A Bader charge is not an oxidation state: in a salt it's usually smaller, and in an alloy it also counts how the atoms share the space.", "Our own script averages the atoms' charges, and gives any maximum of the density on a bond between two like atoms of a non-metal or metalloid to those atoms.", "Electrons between the atoms, as in an electride, count as an atom's unless the density has a maximum there.", "The values leave out spin–orbit coupling."], "values": {"mean_charges_e": {"Zr": 1.77, "Ni": -0.31, "Ir": -2.51, "Si": 1.08}, "charges_of_unlike_sites_e": {"Ir1": -2.05, "Ir2": -2.75, "Si1": 1.48, "Si2": 1.5, "Si3": 0.67}, "mean_basin_volumes_Å3": {"Zr": 13.8, "Ni": 12.2, "Ir": 24.1, "Si": 10.1}}, "structure": {"cell": {"a": 3.833, "c": 10.382}, "sites": [["Zr", "2g", 0, 0.5, 0.2283], ["Ni", "1a", 0, 0, 0], ["Ir", "1b", 0.5, 0.5, 0], ["Ir", "2g", 0, 0.5, 0.6384], ["Si", "1c", 0.5, 0.5, 0.5], ["Si", "1d", 0, 0, 0.5], ["Si", "2g", 0, 0.5, 0.8643]], "relaxed_in": "r²SCAN", "starting_structure": "a calculated one from the Alexandria database"}, "ground_state": {"method": "r²SCAN", "program": "our DFT code", "energy_above_hull_meV_per_atom": 48, "magnetic_order": "none"}, "run_times": {"this_property": ["Our DFT code, r²SCAN single point with Bader charges (10 atoms, 588 k-points): 54 s on 4 vCPUs (AMD EPYC)."]}}